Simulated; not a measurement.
{"formula": "GeNb(PO4)3", "space_group": "R3c", "property": "orbital make-up of the electronic states", "method": {"name": "r²SCAN, with Löwdin's projections of the states", "program": "our DFT code", "known_error": "In our tests on 61 crystals, our DFT code and VASP agreed within 0.05 eV on a centre and 1 point on a share nine times in ten, but another choice of orbitals often changes a share by 10 to 60% of itself, and typically moves a centre by 0.1 eV, or by 0.3 for an early metal's d and 0.7 for a metal's p."}, "notes": ["Our DFT code projects the states on free atoms' orbitals, made orthogonal by Löwdin's method, and our own script averages over energy, so counts and shares are approximate.", "A shell's centre is the mean energy of the middle 80% of its filled states, over all its element's atoms, and its marks are the means around their 10% and 90% points. Its count includes its share of the bonds, so a formally empty shell has one too.", "What a shell has below the lowest energy that is counted, as in the 2s bands of N, O and F, is left out, so its count can be short.", "Energies are from the valence-band top, and states are counted down to −12 eV, or −17 for Ge 4s. A shell may have gaps between its marks, so its centre is a mean and needn't be a level. Weight in a distant band can pull a mark far out, and the centre too.", "The shares of the highest filled and the lowest empty state are means over any states that are degenerate with them. Those within 0.3 eV can differ, since a flatter band nearby can outweigh that state.", "The rest of the states lies in shells that aren't named, such as most elements' outer s, or in no orbital, as between the atoms. Most metals' empty p shells aren't projected on, so their neighbours' counts and shares take in part of that weight.", "The remaining notes are on the crystal's structure and ground state.", "In a wide-gap oxide of Ti, V, Nb, Ta, Mo or W, the gap in r²SCAN is typically 0 to 15% below the measured edge of absorption, by our tests."], "values": {"filled_shells": {"Ge 4s": {"electrons_per_atom": 0.5, "centre_eV": -9.98, "lower_mark_eV": -10.9, "upper_mark_eV": -6.1}, "Ge 4p": {"electrons_per_atom": 1.0, "centre_eV": -6.74, "lower_mark_eV": -8.9, "upper_mark_eV": -3.2}, "Nb 4d": {"electrons_per_atom": 2.5, "centre_eV": -4.69, "lower_mark_eV": -8.3, "upper_mark_eV": -1.8}, "P 3p": {"electrons_per_atom": 1.0, "centre_eV": -5.37, "lower_mark_eV": -7.4, "upper_mark_eV": -2.3}, "O 2p": {"electrons_per_atom": 5.0, "centre_eV": -3.01, "lower_mark_eV": -7.2, "upper_mark_eV": -0.5}}, "shares_within_0.3_eV_of_the_valence_band_top_percent": {"O 2p": 98, "the rest": 1}, "shares_within_0.3_eV_of_the_conduction_band_bottom_percent": {"Nb 4d": 68, "O 2p": 22, "P 3p": 4, "the rest": 6}, "shares_of_the_highest_filled_state_percent": {"O 2p": 99, "the rest": 1}, "shares_of_the_lowest_empty_state_percent": {"Nb 4d": 68, "O 2p": 19, "P 3p": 6, "the rest": 7}}, "structure": {"cell": {"a": 8.474, "c": 21.699}, "sites": [["Ge", "6a", 0, 0, -0.0007], ["Nb", "6a", 0, 0, 0.2169], ["P", "18b", 0.0231, 0.2924, 0.104], ["O", "18b", 0.0166, 0.2045, 0.7625], ["O", "18b", 0.0523, 0.2049, 0.0472], ["O", "18b", 0.1606, 0.4732, 0.828], ["O", "18b", 0.193, 0.4747, 0.1131]], "relaxed_in": "r²SCAN", "starting_structure": "a calculated one from the Materials Project"}, "ground_state": {"method": "r²SCAN", "program": "our DFT code", "energy_above_hull_meV_per_atom": 1, "magnetic_order": "none"}, "run_times": {"this_property": ["Our DFT code, r²SCAN single point with density of states (34 atoms, 4×4×4 k-mesh, 8×8×8 k-mesh for the density of states): 75 s on 16 vCPUs (AMD EPYC)."]}}